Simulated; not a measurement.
{"material": "amorphous Hf₇₅Si₁₇La₈ oxide", "family": "amorphous high-κ oxides", "design": {"base": "Hf", "second": "La", "second_percent": 8, "third": "Si", "third_percent": 17, "fourth": null, "fourth_percent": 0, "nitrogen": 0}, "nominal_atomic_percent": {"Hf": 25.34, "La": 2.7, "O": 66.22, "Si": 5.74}, "method": "One cell of this glass, which learned potentials quenched from the melt and DFT then relaxed. One cell's values scatter about the glass's. Springs kept the hot anions from pairing. So fast a quench leaves more disorder than a real glass has, and the composition may really crystallise or unmix. VASP then calculated the cells in r²SCAN+rVV10 at one k-point, without spin. A cell counts as relaxed if no force is over 0.15 eV/Å. A learned potential proposes how the ions follow a strain or a field, and directions in which it slides are pinned. That can leave one cell's modulus a fifth too high. The moduli are Voigt's averages, an upper bound. Neighbours are counted within 1.32 times the cation's usual distance to its three nearest anions, and their means are over the cations. The mean bond length averages each kind of bond's median. The formation energy is from the elements' crystals and molecules, whose runs had their own cutoff and k-meshes, with no correction. The electrons' responses are plain r²SCAN's. The spectrum is of independent electrons on a finer mesh, with the empty bands raised by HSE06's shift. Tauc's line is fitted where α is 30,000 to 200,000 per cm, and no gap is given where it ends well below the cells' lowest transitions. The index is at 633 nm, from ε∞ in a finite field, with that spectrum's dispersion.", "check_against_measurements": {"summary": "Against measurements on dense films and bulk glasses of oxides and oxynitrides, this method's mean error, and its root-mean-square error in a change, were: density 1% low and 5% (45 cases); Young's modulus 18% low and 21% (29 cases); index 1% high and 3% (34 cases); dielectric constant κ 3% low and 37% (76 cases); Tauc gap 13% low and 23% (31 cases, and 1 with no value). Over amorphous materials of all sorts, they were 1% high and 2% for 50 bond lengths, and 1% high and 13% for 53 coordination numbers. No formation energy or thermal conductivity was compared.", "properties": {"density": {"bar": "met", "least_change_taken_as_resolved": "12%"}, "Young's modulus": {"bar": "missed, with an error in a change of 21% (23% among films), against a bar of 11% and 64% for predicting no change", "least_change_taken_as_resolved": "26%"}, "refractive index": {"bar": "missed, with an error in a change of 4.1% among films, against a bar of 3.5% and 19% for predicting no change", "least_change_taken_as_resolved": "7%"}, "dielectric constant κ": {"bar": "missed, with an error in a change of 37% (45% among films), against a bar of 15% and 90% for predicting no change", "least_change_taken_as_resolved": "57%"}, "Tauc gap": {"bar": "missed, with an error in a change of 23%, against a bar of 9% and 39% for predicting no change", "least_change_taken_as_resolved": "26%"}, "mean bond length": {"bar": "missed, with an error in a change of 2.7% among films, against a bar of 2% and 22% for predicting no change", "least_change_taken_as_resolved": "4%"}, "mean coordination number": {"bar": "missed, with an error in a change of 13% (15% among films), against a bar of 10% and 69% for predicting no change", "least_change_taken_as_resolved": "17%"}}}, "atoms_in_the_cell": {"Hf": 25, "La": 2, "O": 65, "Si": 6}, "density_g_per_cm3": 7.889, "youngs_modulus_gpa": 122.304, "mean_coordination": 6.091, "mean_bond_length_angstrom": 2.065, "formation_energy_ev_per_atom": -3.603, "static_dielectric_constant": 14.036, "refractive_index": 1.969, "tauc_gap_ev": 5.8, "bulk_modulus_gpa": 111.427, "shear_modulus_gpa": 46.431, "electronic_dielectric_constant": 3.78, "hse06_gap_between_levels_at_gamma_ev": 5.631, "failures": [], "structure_from_the_learned_potential": {"cubic_cell_side_angstrom": 10.841, "positions_angstrom": {"Hf": [[0.751, 5.139, 8.154], [2.769, 9.752, 3.926], [0.126, 2.732, 0.613], [2.0, 5.679, 4.561], [6.957, 5.162, 4.137], [9.968, 5.528, 2.907], [2.834, 2.688, 9.529], [1.424, 2.223, 3.562], [7.727, 7.647, 1.563], [3.482, 0.122, 0.968], [0.767, 2.118, 6.799], [9.085, 2.211, 3.489], [6.156, 10.748, 3.678], [6.167, 3.345, 7.45], [0.602, 10.759, 9.552], [8.968, 2.449, 8.672], [6.929, 0.727, 0.353], [2.886, 8.052, 9.451], [10.426, 8.49, 4.287], [3.665, 0.764, 6.593], [7.752, 3.867, 0.784], [4.081, 3.573, 1.782], [5.239, 5.805, 10.28], [4.255, 7.243, 2.407], [1.94, 5.465, 0.524]], "La": [[8.344, 10.377, 7.162], [4.932, 6.722, 6.723]], "O": [[3.348, 7.03, 0.425], [7.261, 2.459, 10.109], [3.632, 4.439, 10.56], [4.832, 2.468, 5.946], [8.077, 9.941, 0.714], [8.687, 4.063, 4.135], [9.988, 1.468, 10.195], [3.916, 9.275, 2.275], [5.555, 6.57, 3.774], [7.667, 0.968, 4.284], [0.821, 4.222, 3.825], [2.214, 1.657, 5.435], [7.916, 4.252, 8.08], [8.872, 7.72, 10.822], [4.046, 2.056, 0.471], [9.3, 4.061, 10.167], [4.771, 1.769, 8.447], [10.307, 0.879, 7.728], [4.507, 10.789, 4.78], [1.654, 6.442, 9.503], [0.324, 8.412, 6.163], [9.601, 3.723, 1.824], [8.04, 6.743, 4.835], [6.419, 8.559, 6.017], [2.855, 7.694, 7.282], [5.824, 7.219, 1.027], [2.142, 3.505, 7.791], [1.877, 3.356, 1.587], [6.889, 8.851, 3.345], [9.787, 6.085, 8.544], [3.758, 4.88, 5.331], [1.329, 9.209, 8.411], [10.73, 1.591, 2.346], [5.79, 4.381, 1.002], [7.921, 5.645, 2.139], [1.304, 5.654, 6.384], [2.943, 7.632, 4.096], [2.152, 1.027, 8.075], [2.567, 9.765, 10.493], [2.565, 0.624, 2.7], [5.597, 0.488, 1.928], [8.717, 9.241, 5.095], [7.735, 2.048, 1.753], [7.359, 5.654, 10.153], [6.269, 4.668, 5.948], [5.243, 4.801, 8.468], [9.419, 9.717, 9.083], [0.839, 9.761, 3.633], [4.76, 7.366, 9.051], [7.621, 1.857, 7.282], [1.142, 3.943, 10.059], [3.392, 2.943, 3.651], [10.775, 9.719, 0.293], [10.584, 1.963, 4.928], [1.692, 1.357, 10.633], [5.07, 10.734, 10.433], [0.311, 6.666, 4.099], [0.252, 5.883, 1.358], [6.965, 0.068, 9.035], [4.655, 10.191, 7.74], [2.462, 9.922, 6.022], [3.189, 5.453, 2.382], [10.389, 3.499, 7.65], [5.593, 3.69, 3.551], [9.356, 7.683, 2.734]], "Si": [[4.458, 3.533, 4.749], [7.441, 8.233, 4.825], [5.361, 0.225, 8.875], [9.319, 9.256, 10.631], [8.606, 5.245, 9.175], [1.685, 8.769, 6.89]]}}, "structure_relaxed_by_dft": {"cubic_cell_side_angstrom": 10.778, "positions_angstrom": {"Hf": [[0.752, 5.229, 7.945], [2.78, 9.823, 3.866], [0.31, 2.738, 0.694], [2.132, 5.549, 4.392], [6.936, 5.17, 4.167], [9.971, 5.382, 2.912], [2.964, 2.941, 9.442], [1.478, 2.253, 3.631], [7.339, 7.336, 1.647], [3.512, 0.256, 0.908], [0.861, 2.178, 6.81], [9.085, 2.242, 3.518], [6.213, 10.62, 3.851], [6.172, 2.887, 7.449], [0.743, 10.726, 9.643], [9.054, 2.352, 8.678], [6.657, 0.947, 0.572], [2.902, 8.082, 9.291], [10.435, 8.387, 4.242], [3.631, 0.611, 6.614], [7.77, 3.851, 0.731], [4.072, 3.665, 1.877], [5.267, 5.531, 10.033], [4.142, 7.334, 2.21], [1.82, 5.655, 0.446]], "La": [[8.613, 10.075, 7.163], [4.806, 7.417, 6.368]], "O": [[3.026, 7.309, 0.44], [7.288, 2.341, 10.013], [3.542, 4.583, 10.719], [4.549, 2.486, 6.077], [8.099, 10.452, 0.602], [8.654, 4.137, 4.176], [10.14, 1.532, 10.198], [3.76, 9.306, 2.144], [5.834, 6.653, 3.2], [7.714, 1.0, 4.321], [0.692, 4.225, 3.684], [2.183, 1.453, 5.411], [7.796, 4.084, 7.956], [8.794, 7.995, 0.52], [4.335, 2.122, 0.479], [9.256, 4.07, 10.025], [5.191, 1.027, 7.996], [10.448, 0.884, 7.765], [4.431, 0.012, 4.788], [1.562, 6.494, 9.374], [0.155, 8.364, 6.146], [9.564, 3.605, 1.806], [7.143, 6.765, 5.448], [6.25, 9.05, 5.271], [2.555, 7.442, 7.169], [5.612, 7.155, 0.673], [2.18, 3.668, 7.71], [2.017, 3.281, 1.709], [7.072, 8.902, 2.994], [9.658, 6.075, 8.307], [3.965, 5.319, 5.421], [1.292, 9.21, 8.339], [10.734, 1.586, 2.424], [5.791, 4.358, 0.937], [7.899, 5.441, 2.052], [1.093, 5.489, 6.062], [3.209, 7.703, 4.122], [2.32, 1.209, 8.098], [2.588, 9.825, 10.351], [2.675, 0.802, 2.7], [5.452, 0.435, 2.121], [8.712, 9.102, 5.023], [7.514, 2.236, 1.915], [7.326, 5.651, 9.932], [6.143, 4.204, 5.82], [4.945, 3.816, 8.777], [9.524, 9.707, 9.243], [0.827, 9.765, 3.638], [4.58, 6.939, 8.79], [7.739, 1.529, 7.4], [1.219, 3.974, 10.022], [3.152, 3.515, 4.047], [0.02, 9.846, 0.542], [10.558, 2.097, 4.988], [1.907, 1.452, 10.65], [5.228, 10.539, 10.31], [0.59, 6.754, 3.662], [0.044, 5.788, 1.193], [6.742, 9.558, 8.314], [4.127, 9.56, 7.974], [2.422, 9.737, 5.968], [3.1, 5.577, 2.341], [10.371, 3.518, 7.653], [5.435, 3.815, 3.55], [8.732, 7.155, 3.534]], "Si": [[4.565, 3.799, 5.033], [7.474, 8.128, 4.526], [5.403, 10.305, 8.702], [9.292, 9.464, 0.059], [8.543, 5.151, 8.95], [1.562, 8.671, 6.843]]}}, "run_times": ["melt and quench on the learned potential PET-MAD-S 1.6 (with VASP's single points, to correct its pressure), 6 runs (98 to 100 atoms): 8,262 to 12,620 s each on 4 vCPUs (AMD EPYC).", "r²SCAN+rVV10 relaxation in VASP, 6 runs (98 to 100 atoms): 556 to 9,667 s each on 16 vCPUs (AMD EPYC).", "r²SCAN response to a field in VASP, 4 runs (98 to 100 atoms): 1,251 to 2,373 s each on 16 vCPUs (AMD EPYC, Intel Xeon).", "r²SCAN+rVV10 force constants in VASP, 4 runs (98 to 100 atoms): 762 to 912 s each on 16 vCPUs (AMD EPYC).", "r²SCAN+rVV10 elastic constants in VASP, 6 runs (98 to 100 atoms): 987 to 1,738 s each on 16 vCPUs (AMD EPYC, Intel Xeon).", "HSE06 levels in VASP, 4 runs (98 to 100 atoms): 201 to 337 s each on 16 vCPUs (AMD EPYC, Intel Xeon).", "r²SCAN optical spectrum in VASP, 4 runs (98 to 100 atoms): 636 to 1,191 s each on 16 vCPUs (AMD EPYC, Intel Xeon)."]}